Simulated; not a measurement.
{"formula": "InSe", "space_group": "C2/m", "property": "point defect", "of": {"defect": "Se vacancy"}, "method": {"name": "HSE06 supercell at one k-point, with the atoms held where r²SCAN+rVV10 left them after a search in PBEsol, and corrected for its size", "program": "VASP 6.6.1, with our DFT code for the band gap and the permittivities, and pydefect 0.10.1 for the correction", "known_error": "Seven anion vacancies' levels were 0.5 eV from measured ones on average."}, "notes": ["Charges from +2 to −2 were calculated, in a supercell of 48 atoms whose images lie 11.1 Å apart. There, at one mean-value k-point, away from Γ, VASP relaxed 15 defect structures with PBEsol, and then, with r²SCAN+rVV10, the best at each charge that the defect held. A relaxation stops, often at its first step in the second functional, once it is predicted to gain under 4 meV more in the first or 8 meV in the second, and that gain is counted. One that runs out of steps may have up to 50 meV left. The size correction (after Kumagai and Oba) uses a static permittivity of 11 to 20 by axis.", "The remaining notes are on the crystal's structure and ground state.", "The gap in r²SCAN+rVV10 is typically 20 to 30% too narrow, by our tests."], "caution": "The crystal's structure or ground state is in some doubt; see the notes after the results.", "structure": {"cell": {"a": 11.752, "b": 4.106, "c": 4.711, "beta": 110.35}, "sites": [["In", "4i", 0.1131, 0, 0.4644], ["Se", "4i", 0.3424, 0, 0.8506]], "relaxed_in": "r²SCAN+rVV10", "starting_structure": "a calculated one from the Materials Project"}, "values": {"host_band_gap_eV": 1.58, "stable_charges": [2, 0], "transition_levels": [{"charges": "+2/0", "above_valence_band_eV": 0.71, "below_conduction_band_eV": 0.86}]}, "ground_state": {"method": "r²SCAN+rVV10", "program": "our DFT code", "energy_above_hull_meV_per_atom": 14, "magnetic_order": "none"}, "notes_on_the_results": {"notes": ["VASP then ran HSE06 on three of the defect's structures and on the perfect cell, with the atoms held. Those are the states that were stable in r²SCAN or might become so, and the hybrid hasn't tested any other charge. The valence-band top is the perfect cell's highest level, moved by r²SCAN's step from its k-point to the true top, and the gap of 1.6 eV is HSE06's by our DFT code.", "As the Fermi level rises through the gap, the defect's charge goes from +2 to 0. (+2/0) lies 0.71 eV above the valence-band top and 0.86 eV below the conduction-band bottom. It takes more than one electron at once (negative U), and there the charge +1 lies 0.16 eV higher. No negative state was found to be stable in the gap.", "Counting from the valence-band top, the study from r²SCAN+rVV10's energies, in the same gap, has (+2/0) at 0.54 eV.", "At a charge of 0, its 3 nearest In (at first 2.68 Å away) move by up to 0.7 Å outwards and 0.5 Å inwards. At a charge of +2, its 3 nearest In (at first 2.68 Å away) move by 0.5 to 0.7 Å outwards.", "The remaining notes are on the crystal's structure and ground state.", "The crystal lies 14 meV per atom above another structure of this formula, one from the Materials Project in space group R3m."]}, "run_times": {"this_property": ["Our DFT code, r²SCAN single point, 2 runs (4 atoms): 6 s (100 k-points) and 10 s (360 k-points) on 4 vCPUs (AMD EPYC).", "Our DFT code, r²SCAN single point with band energies, 5 runs (4 atoms): from 6 s (100 k-points, bands at 11 k-points) to 10 s (100 k-points, bands at 156 k-points) on 4 vCPUs (AMD EPYC), summing to 38 s.", "Our DFT code, HSE06 single point with band energies (4 atoms, 147 k-points, bands at 8 k-points): 80 s on 16 vCPUs (AMD EPYC).", "Our DFT code, r²SCAN DFPT Γ-point phonons, permittivity and Born charges with their ground state (4 atoms, 147 k-points, 784-point k-mesh for the density and further k-points of its own for the field's response): 34 s on 16 vCPUs (AMD EPYC).", "pydefect, finite-size charge corrections, 18 runs: 2 to 5 s each on 4 vCPUs, summing to 47 s.", "Its runs, timed or not, include those on the perfect crystal, and the semilocal search for the defect's structures."]}}